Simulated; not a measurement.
{"formula": "K2NaNiF6", "space_group": "I4/mmm", "property": "band gap", "method": {"name": "HSE06, without phonons or spin–orbit coupling", "program": "dft", "known_error": "In our tests on 44 magnetic insulators of 3d metals, HSE06 missed the measured gap, mostly an edge of absorption, by 0.7 eV on average, and was usually too wide."}, "notes": ["Those differ slightly, which adds to the error of any difference between the runs, and can by itself fail a check.", "The least direct gap is taken within one spin.", "Excitations within a partly filled d shell can absorb light far below this gap.", "Coordinates of k are in the reciprocal axes of the conventional cell.", "The remaining notes are on the crystal's structure and ground state.", "r²SCAN+U can choose the wrong magnetic order, or give one to a crystal that really has none.", "With a U, an order of the d orbitals can distort a crystal far more than it really does."], "caution": "The crystal's structure or ground state is in some doubt; see the notes after the results.", "values": {"band_gap_eV": 3.05, "gap_type": "indirect", "valence_top_at": "Γ", "conduction_bottom_at": "zone-boundary point k = (0.5, 0.5, 0.5)", "least_direct_gap_eV": 3.13, "least_direct_gap_at": "zone-boundary point k = (0.5, 0.5, 0.5)", "sizes_of_the_largest_moments_within_atomic_spheres_μB": {"Ni": 0.84}}, "structure": {"cell": {"a": 5.693, "c": 8.384}, "sites": [["K", "4d", 0, 0.5, 0.25], ["Na", "2a", 0, 0, 0], ["Ni", "2b", 0, 0, 0.5], ["F", "4e", 0, 0, 0.2624], ["F", "8h", 0.2747, 0.2747, 0]], "relaxed_in": "r²SCAN+U (U = 2.4 eV on Ni)", "starting_structure": "a calculated one from the Materials Project"}, "ground_state": {"method": "r²SCAN+U", "program": "dft", "energy_above_hull_meV_per_atom": 0, "band_gap_eV": 1.14, "magnetic_order": "ferromagnetic", "kind_of_order_is_decided_in_this_method": false}, "notes_on_the_results": {"notes": ["Both edges belong to the majority spin.", "The remaining notes are on the crystal's structure and ground state.", "The starting structure has space group Fm-3m with 10 atoms in the primitive cell.", "The magnetic order is undecided, since the lowest states are too close to rank with confidence.", "The search for the ground state also went on from the structure and moments of another calculation of this crystal, which had ended lower than its usual starts, and whose times aren't counted here. That calculation began from its own structure, in space group I4/mmm, which may have been a measured one."]}, "run_times": {"this_property": ["HSE06 single point with band energies (10 atoms, 75 k-points, bands at 4 k-points, spin-polarised): 70 s on 16 vCPUs (Intel Xeon).", "PBEsol+U single point (10 atoms, 16 k-points, spin-polarised): 12 s on 4 vCPUs (Intel Xeon).", "PBEsol+U single point (10 atoms, 16 k-points, spin-polarised): 5 s on 16 vCPUs (Intel Xeon).", "PBEsol+U search for the lowest filling of the orbitals (10 atoms, 16 k-points, spin-polarised, light settings): 33 s on 4 vCPUs (Intel Xeon).", "HSE06 single point with band energies (10 atoms, 75 k-points, bands at 4 k-points, spin-polarised): 89 s on 16 vCPUs (Intel Xeon).", "Together these used 47 vCPU-minutes."]}}